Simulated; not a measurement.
{"material": "amorphous SiO₂/largely crystalline HfO₂ with an oxide layer of 50% Po and 50% Zr", "family": "dipole layers between amorphous silica and largely crystalline hafnia", "design": {"dopant": "Zr", "codopant": "Po", "share": 50}, "added_cations_1e14_per_cm2": {"Po": 3.63, "Zr": 3.63}, "method": "Learned potentials made this structure. NEP89 quenched the two films, and PET-MAD relaxed them, and then, with every mass set to 25 u, melted the middle of the stack at 5000 K, held it at 3200 K for 4.5 ps, cooled it to 1400 K in 9 ps and then to 100 K, and relaxed it. r²SCAN at 500 eV (PAW, Γ point, dipole correction) then relaxed it for up to 12 steps, towards 0.12 eV/Å. Atoms tagged 0 stayed where the potentials put them, and those tagged 2 moved as one body. The undoped stacks' and crystalline oxides' values were calculated beforehand in the DFT code, with the same PAW files. A threshold shift is the vacuum step of a blank, which is the same stack with a layer of HfO₂, less this stack's.", "check_against_measurements": "This method missed its check: for six elements, differences between mean shifts were 0.32 V off, where 0.25 was allowed and predicting no change gives 0.44. That supports a large change's direction, and not its size. The other quantities are unchecked. No measured shift was compared for Po. No measured shift was compared for Zr.", "limits": "There is no silicon channel, gate metal or fixed charge, and the layer was put at the interface by hand. The potentials have no explicit long-range electrostatics. PET-MAD's energies favour large dipoles more than r²SCAN's do, so it probably exaggerates differences between layers. The slab's free faces can set its gap. The melt's height is fixed by an assumed volume for each oxide, which the added thickness mostly repeats.", "note": "This is one small glass. Its step scatters from glass to glass by 0.6 to 1.2 V, depending on the layer, so only the mean of many is a prediction. A state's shares are as the DFT code divides it among the atoms, and another division would give other shares.", "zero_of_the_shifts": "The blank only adds HfO₂ to HfO₂, which should shift nothing, yet its vacuum step lies 0.26 ± 0.05 V from that of the stack with no layer, for an unknown cause. So the zero of these shifts is unsure by about that much, and those from the blank were mostly more negative than the measured ones.", "threshold_shift_of_all_cells_V": {"mean": -0.656, "standard_error": 0.065, "cells": 125, "mean_from_the_stack_with_no_layer": -0.385}, "r2SCAN": {"vacuum_step_hafnia_less_silica_eV": 0.137, "slab_gap_eV": 1.999, "highest_filled_state_shares": {"O": 0.95, "Si": 0.0, "Hf": 0.05, "Po": 0.0, "Zr": 0.0}, "lowest_empty_state_shares": {"O": 0.45, "Si": 0.01, "Hf": 0.01, "Po": 0.51, "Zr": 0.03}, "threshold_shift_V": -1.433, "largest_force_left_eV_per_angstrom": 0.251, "dopants": {"Po": {"effective_coordination_number": 3.15, "oxygen_bond_angstrom": 2.024, "share_of_its_oxygens_on_Si": 0.08, "share_of_its_oxygens_on_Hf": 0.58}, "Zr": {"effective_coordination_number": 6.07, "oxygen_bond_angstrom": 2.128, "share_of_its_oxygens_on_Si": 0.14, "share_of_its_oxygens_on_Hf": 0.73}}, "Si_O_Si_bridges": 45, "oxygens_on_one_Si": 6, "O_O_bonds": 0}, "structure_from_the_learned_potentials": {"cell_angstrom": [10.5, 10.5, 29.0], "elements": "O O Si O O O O Si O O O Si O O O Si O Si Si O O O O O O O Si O Si Si O O O Si O O Si O Si O Si O O O O Si O O Si O Si O O O O Si O O Si O O Si Si O O Si Si O Si Si O O O O Hf O O O O O O O O O Hf Hf O Hf Hf O O Hf O Hf O O O Hf O Hf Hf O O O O O O Hf Hf O O O Hf Hf O O Hf O Hf O O Hf O O O Hf O O O O Hf Hf O Hf O O O Hf O O O O Hf Hf Po O O Po O O O Zr Zr Zr O O O Po Po O O O O O O Zr O O", "tags": "100010011000011001001011001001101010111110011001111100111000010011110011221211122212221211122112112121212221221112121211222212211112221121112121111111111111111111111111", "positions_angstrom": [[6.457, 9.188, 9.683], [10.329, 9.98, 5.275], [3.38, 1.358, 5.978], [6.757, 5.049, 8.172], [0.942, 9.323, 9.606], [6.169, 8.656, 5.474], [4.841, 9.188, 7.657], [3.664, 9.487, 11.803], [2.439, 4.525, 14.472], [3.032, 5.545, 5.05], [8.821, 7.913, 5.351], [7.364, 7.682, 6.018], [7.902, 3.769, 6.203], [7.897, 7.208, 10.201], [3.235, 2.178, 10.29], [0.332, 0.782, 6.093], [10.494, 8.426, 7.383], [4.184, 2.09, 8.976], [10.331, 9.633, 8.472], [9.469, 2.91, 8.199], [9.266, 3.956, 10.707], [4.723, 3.605, 8.799], [5.613, 5.802, 10.306], [5.248, 0.892, 9.253], [10.488, 4.592, 6.495], [1.016, 7.548, 5.084], [10.232, 3.373, 9.552], [3.54, 8.05, 5.712], [9.413, 3.357, 6.638], [5.038, 7.199, 13.416], [5.072, 4.122, 14.987], [0.295, 0.471, 7.696], [0.365, 2.056, 10.28], [10.304, 8.426, 5.753], [4.216, 5.829, 13.04], [1.853, 0.997, 5.657], [0.714, 9.082, 11.168], [6.296, 7.429, 12.38], [3.286, 1.958, 11.889], [0.074, 2.386, 15.303], [0.312, 1.451, 11.798], [9.912, 2.078, 5.771], [6.963, 6.157, 5.714], [6.777, 3.427, 10.343], [0.824, 4.498, 8.985], [3.625, 4.202, 5.816], [1.872, 6.428, 7.215], [2.11, 9.107, 11.964], [7.707, 8.389, 9.109], [4.008, 9.237, 10.246], [5.942, 4.458, 9.428], [1.811, 1.597, 12.409], [3.558, 1.579, 7.585], [3.666, 2.724, 5.126], [3.95, 3.161, 12.737], [5.085, 9.784, 9.147], [4.093, 0.532, 12.16], [4.324, 0.111, 5.511], [2.386, 6.914, 5.731], [5.187, 4.408, 6.183], [7.48, 7.823, 7.617], [6.826, 6.471, 11.186], [4.714, 9.126, 6.056], [2.556, 3.998, 7.039], [0.012, 7.652, 11.506], [7.844, 3.781, 11.544], [3.953, 4.398, 13.872], [9.844, 2.108, 12.825], [6.7, 4.818, 6.56], [1.29, 4.928, 7.451], [7.545, 5.308, 11.995], [8.878, 9.512, 9.128], [6.376, 5.752, 23.886], [1.126, 8.506, 22.126], [0.847, 0.588, 15.96], [1.118, 5.778, 21.934], [7.263, 8.897, 17.791], [2.03, 9.456, 15.769], [5.488, 1.757, 16.275], [4.63, 8.508, 22.114], [4.628, 0.533, 21.929], [6.376, 0.502, 23.882], [7.999, 0.546, 18.997], [2.874, 5.753, 23.88], [9.879, 9.626, 22.423], [8.124, 1.789, 23.518], [1.057, 5.777, 18.95], [8.125, 7.038, 23.516], [1.016, 0.351, 19.708], [2.682, 9.623, 20.29], [10.375, 1.976, 19.898], [4.626, 1.79, 23.512], [4.625, 3.256, 22.123], [4.488, 8.876, 19.563], [9.716, 10.478, 14.8], [9.876, 8.19, 23.95], [0.182, 0.515, 17.768], [6.212, 4.134, 16.711], [6.374, 8.193, 23.938], [3.731, 2.052, 17.834], [4.626, 7.043, 23.507], [0.244, 7.971, 14.221], [6.374, 2.943, 23.947], [5.171, 3.327, 18.287], [1.122, 3.254, 22.123], [9.873, 5.749, 23.886], [8.132, 8.503, 22.125], [1.309, 7.278, 20.049], [9.871, 4.372, 22.416], [9.872, 2.941, 23.943], [5.663, 7.221, 19.106], [9.858, 4.44, 20.324], [8.191, 5.277, 19.698], [2.872, 4.374, 22.416], [10.056, 9.438, 20.293], [2.879, 8.192, 23.937], [1.365, 3.779, 16.121], [9.879, 0.5, 23.895], [9.107, 2.143, 18.266], [4.942, 5.631, 17.353], [2.873, 2.942, 23.943], [2.879, 9.625, 22.412], [8.131, 0.527, 21.938], [4.627, 5.778, 21.93], [8.748, 7.125, 19.39], [1.124, 1.789, 23.515], [2.88, 0.501, 23.88], [2.971, 4.376, 20.309], [6.331, 4.766, 20.29], [6.301, 9.4, 20.354], [6.642, 0.331, 17.513], [6.376, 4.374, 22.417], [8.122, 3.249, 22.123], [1.123, 7.04, 23.514], [8.108, 1.47, 16.558], [2.384, 1.803, 19.273], [8.123, 5.777, 21.934], [1.213, 3.727, 19.421], [7.377, 5.918, 16.839], [9.654, 5.5, 13.444], [1.121, 0.531, 21.934], [5.856, 9.615, 15.95], [6.382, 9.625, 22.412], [8.132, 9.005, 19.652], [2.201, 7.744, 16.795], [0.261, 5.513, 16.006], [0.118, 3.384, 17.718], [5.288, 0.5, 14.626], [7.214, 0.445, 13.997], [2.611, 3.886, 17.684], [7.537, 2.879, 12.809], [8.607, 2.118, 14.419], [5.977, 7.441, 16.916], [8.911, 5.699, 15.425], [8.175, 7.685, 15.154], [4.271, 8.618, 13.033], [5.314, 7.185, 14.972], [0.82, 6.432, 13.04], [8.869, 8.97, 13.792], [7.895, 3.769, 18.281], [1.204, 8.494, 18.362], [4.791, 0.272, 18.453], [10.367, 10.348, 11.737], [3.253, 7.11, 19.922], [3.995, 8.336, 17.523], [4.584, 5.386, 19.449], [7.995, 3.908, 15.33], [2.495, 1.767, 16.175]]}, "structure_after_r2SCAN": {"cell_angstrom": [10.5, 10.5, 29.0], "elements": "O O Si O O O O Si O O O Si O O O Si O Si Si O O O O O O O Si O Si Si O O O Si O O Si O Si O Si O O O O Si O O Si O Si O O O O Si O O Si O O Si Si O O Si Si O Si Si O O O O Hf O O O O O O O O O Hf Hf O Hf Hf O O Hf O Hf O O O Hf O Hf Hf O O O O O O Hf Hf O O O Hf Hf O O Hf O Hf O O Hf O O O Hf O O O O Hf Hf O Hf O O O Hf O O O O Hf Hf Po O O Po O O O Zr Zr Zr O O O Po Po O O O O O O Zr O O", "tags": "100010011000011001001011001001101010111110011001111100111000010011110011221211122212221211122112112121212221221112121211222212211112221121112121111111111111111111111111", "positions_angstrom": [[6.461, 9.145, 9.69], [10.329, 9.98, 5.275], [3.38, 1.358, 5.978], [6.757, 5.049, 8.172], [0.897, 9.359, 9.651], [6.169, 8.656, 5.474], [4.841, 9.188, 7.657], [3.714, 9.55, 11.801], [2.67, 4.623, 14.291], [3.032, 5.545, 5.05], [8.821, 7.913, 5.351], [7.364, 7.682, 6.018], [7.902, 3.769, 6.203], [7.987, 7.187, 10.137], [3.313, 2.152, 10.294], [0.332, 0.782, 6.093], [10.494, 8.426, 7.383], [4.227, 2.079, 8.96], [10.331, 9.633, 8.472], [9.469, 2.91, 8.199], [9.22, 3.987, 10.643], [4.723, 3.605, 8.799], [5.649, 5.856, 10.274], [5.318, 0.895, 9.193], [10.488, 4.592, 6.495], [1.016, 7.548, 5.084], [10.238, 3.428, 9.532], [3.54, 8.05, 5.712], [9.413, 3.357, 6.638], [5.231, 7.303, 13.355], [5.277, 4.28, 14.938], [0.295, 0.471, 7.696], [0.485, 2.196, 10.277], [10.304, 8.426, 5.753], [4.487, 5.904, 12.967], [1.853, 0.997, 5.657], [0.718, 9.252, 11.245], [6.455, 7.558, 12.29], [3.422, 2.016, 11.898], [0.224, 2.609, 15.213], [0.429, 1.655, 11.815], [9.912, 2.078, 5.771], [6.963, 6.157, 5.714], [6.731, 3.426, 10.349], [0.813, 4.558, 8.976], [3.625, 4.202, 5.816], [1.872, 6.428, 7.215], [2.149, 9.294, 11.977], [7.732, 8.39, 9.096], [4.016, 9.307, 10.233], [5.931, 4.48, 9.429], [1.932, 1.762, 12.447], [3.558, 1.579, 7.585], [3.666, 2.724, 5.126], [4.195, 3.192, 12.698], [5.116, 9.787, 9.138], [4.188, 0.577, 12.18], [4.324, 0.111, 5.511], [2.386, 6.914, 5.731], [5.187, 4.408, 6.183], [7.48, 7.823, 7.617], [6.896, 6.509, 11.14], [4.714, 9.126, 6.056], [2.556, 3.998, 7.039], [-0.026, 7.916, 11.736], [7.829, 3.8, 11.512], [4.197, 4.492, 13.782], [9.982, 2.436, 12.778], [6.7, 4.818, 6.56], [1.29, 4.928, 7.451], [7.53, 5.315, 11.962], [8.857, 9.556, 9.086], [6.555, 6.178, 23.684], [1.305, 8.932, 21.924], [1.055, 0.824, 15.789], [1.297, 6.204, 21.732], [7.494, 9.244, 17.709], [2.414, 9.821, 15.585], [5.656, 2.006, 16.183], [4.809, 8.934, 21.912], [4.808, 0.958, 21.727], [6.555, 0.928, 23.68], [8.255, 0.911, 18.851], [3.053, 6.179, 23.678], [10.058, 10.052, 22.221], [8.303, 2.215, 23.317], [1.266, 6.215, 18.691], [8.304, 7.464, 23.314], [1.226, 0.789, 19.569], [2.84, 10.021, 20.079], [10.577, 2.437, 19.669], [4.805, 2.216, 23.311], [4.804, 3.682, 21.922], [4.671, 9.256, 19.451], [9.845, 10.73, 14.746], [10.055, 8.616, 23.749], [0.43, 0.9, 17.597], [6.375, 4.422, 16.702], [6.553, 8.619, 23.736], [3.905, 2.366, 17.71], [4.805, 7.468, 23.306], [0.398, 8.327, 14.37], [6.553, 3.369, 23.745], [5.317, 3.624, 18.201], [1.301, 3.679, 21.921], [10.052, 6.174, 23.684], [8.311, 8.928, 21.924], [1.436, 7.715, 19.83], [10.05, 4.798, 22.214], [10.052, 3.367, 23.742], [5.888, 7.608, 19.002], [10.024, 4.892, 20.098], [8.354, 5.696, 19.459], [3.051, 4.8, 22.214], [10.298, 9.838, 20.093], [3.058, 8.618, 23.735], [1.602, 3.977, 15.923], [10.058, 0.926, 23.693], [9.329, 2.503, 18.064], [5.164, 5.966, 17.252], [3.052, 3.368, 23.741], [3.058, 10.051, 22.21], [8.31, 0.953, 21.736], [4.806, 6.204, 21.729], [9.073, 7.536, 19.291], [1.303, 2.215, 23.313], [3.059, 0.927, 23.678], [3.12, 4.804, 20.109], [6.52, 5.168, 20.098], [6.497, 9.835, 20.157], [6.828, 0.64, 17.47], [6.555, 4.8, 22.216], [8.301, 3.675, 21.921], [1.302, 7.466, 23.313], [8.244, 1.756, 16.413], [2.575, 2.225, 19.144], [8.302, 6.203, 21.732], [1.374, 4.192, 19.204], [7.661, 6.197, 17.076], [9.336, 6.198, 13.509], [1.3, 0.957, 21.732], [6.032, 9.879, 15.887], [6.561, 10.051, 22.21], [8.361, 9.378, 19.554], [2.49, 8.117, 16.611], [0.604, 5.813, 15.438], [0.21, 3.94, 17.466], [5.472, 0.744, 14.582], [7.389, 0.605, 13.968], [2.785, 4.208, 17.48], [7.565, 2.921, 12.807], [8.738, 2.329, 14.39], [6.235, 7.783, 16.841], [9.055, 5.956, 15.554], [8.317, 7.981, 15.403], [4.332, 8.626, 12.967], [5.588, 7.364, 14.894], [0.737, 6.648, 13.326], [8.97, 9.139, 13.904], [8.016, 3.989, 18.184], [1.422, 8.865, 18.081], [4.936, 0.598, 18.325], [10.434, 10.579, 11.773], [3.399, 7.526, 19.76], [4.244, 8.646, 17.394], [4.756, 5.818, 19.365], [8.159, 4.223, 15.286], [2.676, 2.063, 16.019]]}, "run_times": ["melt and quench of 2 cells with the learned potential PET-MAD, 64 runs (168 atoms): 2,238 to 5,325 s each on 4 vCPUs (AMD EPYC, Intel Xeon).", "r²SCAN relaxation, 127 runs (168 atoms): 553 to 5,381 s each on 16 vCPUs (AMD EPYC, Intel Xeon).", "HSE06 single point, 4 runs (168 atoms): 785 to 1,457 s each on 16 vCPUs (AMD EPYC, Intel Xeon)."]}